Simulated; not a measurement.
{"formula": "VOF2", "space_group": "P3_1", "property": "orbital make-up of the electronic states", "method": {"name": "r²SCAN+U (U = 1 eV on V), with Löwdin's projections of the states", "program": "our DFT code", "known_error": "In our tests on eleven compounds of Cr to Ni, VASP's U, which acts on other orbitals than our DFT code's, gave the d states 1 to 9 points more of the valence edge, in one made the lowest empty state another band's, and moved the d states' centre up by up to 0.4 eV and the anion's p down by up to 0.6 in the five where those were compared, while another choice of orbitals often changes a share by 10 to 60% of itself."}, "notes": ["Our DFT code projects the states on free atoms' orbitals, made orthogonal by Löwdin's method, and our own script averages over energy, so counts and shares are approximate.", "A shell's centre is the mean energy of the middle 80% of its filled states, over all its element's atoms, and its marks are the means around their 10% and 90% points. Its count includes its share of the bonds, so a formally empty shell has one too.", "What a shell has below the lowest energy that is counted, as in the 2s bands of N, O and F, is left out, so its count can be short.", "Energies are from the valence-band top, and states are counted down to −12 eV. A shell may have gaps between its marks, so its centre is a mean and needn't be a level. Weight in a distant band can pull a mark far out, and the centre too.", "The U lowers the filled states of the shell that it acts on and raises the empty ones, so these figures depend on its size.", "The shares of the highest filled and the lowest empty state are means over any states that are degenerate with them. Those within 0.3 eV can differ, since a flatter band nearby can outweigh that state.", "The rest of the states lies in shells that aren't named, such as most elements' outer s, or in no orbital, as between the atoms. Most metals' empty p shells aren't projected on, so their neighbours' counts and shares take in part of that weight.", "The remaining notes are on the crystal's structure and ground state.", "In our tests on five chlorides and bromides, the gap in r²SCAN with a U was up to 1.5 eV too narrow. We have tested no fluoride, whose gap may be several eV too narrow.", "r²SCAN+U can choose the wrong magnetic order, or give one to a crystal that really has none.", "A U can give moments to a compound with one d electron that really has none, as it does the metal SrVO₃, and VO₂, whose ions really pair."], "caution": "The crystal's structure or ground state is in some doubt; see the notes after the results.", "values": {"filled_shells": {"V 3d": {"electrons_per_atom": 2.9, "centre_eV": -3.45, "lower_mark_eV": -6.2, "upper_mark_eV": -0.1}, "O 2p": {"electrons_per_atom": 4.6, "centre_eV": -3.5, "lower_mark_eV": -5.5, "upper_mark_eV": -2.3}, "F 2p": {"electrons_per_atom": 5.6, "centre_eV": -4.58, "lower_mark_eV": -6.3, "upper_mark_eV": -2.9}}, "shares_within_0.3_eV_of_the_valence_band_top_percent": {"V 3d": 80, "F 2p": 17, "O 2p": 2, "the rest": 1}, "shares_within_0.3_eV_of_the_conduction_band_bottom_percent": {"V 3d": 75, "O 2p": 18, "F 2p": 4, "the rest": 2}, "shares_of_the_highest_filled_state_percent": {"V 3d": 78, "F 2p": 17, "O 2p": 3, "the rest": 2}, "shares_of_the_lowest_empty_state_percent": {"V 3d": 77, "O 2p": 18, "F 2p": 3, "the rest": 2}}, "structure": {"cell": {"a": 5.125, "c": 13.162}, "sites": [["V", "3a", 0.0034, 0.3707, 0], ["V", "3a", 0.0217, 0.3475, 0.4997], ["O", "3a", 0.2515, 0.6866, 0.0943], ["O", "3a", 0.4297, 0.3574, 0.2565], ["F", "3a", 0.0165, 0.764, 0.267], ["F", "3a", 0.0185, 0.9215, 0.7624], ["F", "3a", 0.054, 0.6565, 0.5934], ["F", "3a", 0.602, 0.3282, 0.7589]], "relaxed_in": "r²SCAN+U (U = 1 eV on V)", "starting_structure": "a calculated one from the Alexandria database"}, "ground_state": {"method": "r²SCAN+U", "program": "our DFT code", "energy_above_hull_meV_per_atom": 18, "magnetic_order": "antiferromagnetic"}, "notes_on_the_results": {"notes": ["The remaining notes are on the crystal's structure and ground state.", "The crystal lies 18 meV per atom above another structure of this formula, one from our own calculations in space group Cc.", "The electrons with a U may settle in several states, and this is the lowest that a search found in this cell."]}, "run_times": {"this_property": ["Our DFT code, r²SCAN+U single point with density of states (48 atoms, 108 k-points, 507-point k-mesh for the density of states, spin-polarised): 14 min on 16 vCPUs (Intel Xeon)."]}}